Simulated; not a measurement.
{"title": "Solution and diffusion of H in amorphous Pd₇₈Cu₆Si₁₆", "host": "amorphous Pd₇₈Cu₆Si₁₆", "guest": "H", "method": "Plane-wave PAW DFT in VASP 6.6.1, as means over periodic cells of 100 to 120 atoms that learned potentials quenched. The learned potential PET-MAD-S 1.6 mapped the guest's sites and hops. r²SCAN chose among them, and relaxed the lowest site and the highest saddle. PBEsol and RPBE are single points on those structures, scaled to their own volumes of the host, and may themselves prefer others. The searches, relaxations and vibrations used 400 eV, the k-point (¼, ¼, ¼), Gaussian smearing of 0.15 eV and, for most elements, cheaper PAW files. The final single points used 500 eV, a shifted 2×2×2 mesh and smearing of 0.1 eV, extrapolated to none, with the files H_GW, Si, Cu_GW, Pd. Atoms were moved without spin. r²SCAN's final run was repeated from starting moments for the glass alone, and for another structure if that or a rough test of its own gained over 0.01 eV. The lower counts, and the other methods have no spin. r²SCAN favours moments, so a few μB in a cell needn't mean that the real glass is magnetic. The potential's own forces on the glass alone were subtracted from it, and we added weak springs against the glass's rearrangements, which it puts too low. Sites and tops were ranked by DFT's single points, less the potential's estimate of their further relaxation, and it also chose the steps of DFT's relaxations. The highest saddle was converged on DFT's forces, has a negative curvature along its mode, and was relaxed to both sides. The energies of the other sites and tops are r²SCAN's single points at structures that the potential relaxed, and so are too high, and can lie over the converged saddle. The chain's neighbours and jumps are all the potential's, and its sample of places is spread evenly over the potential's ranking.", "lab_check": "Its check against measurements missed. With zero-point terms, the main method's activation energies for H's hops in Pd–Si, Pd–Cu–Si and Fe–Ni–B were off by +32, +43 and −3%, or 26% on average, for a mark of 25% that was set beforehand. Four of those six measurements are of local hops, and against the two of long-range diffusion ours are about 50 and 80% too high. Near room temperature D was too low in all four glasses, by about 4 times (Fe–Ni–B), 30 (Pd–Si), several hundred or more (Ni–P) and 10⁵ (Ni–Zr, whose samples had less Zr and a few per cent of H). As effective barriers those are 34% too high on average, for the same mark, and their differences between the glasses were worse than a guess of none. In Pd–Si, r²SCAN's solution energy matched one that we derived from an isotherm, which is unsure by about 30%, while PBEsol's was 140% deeper and RPBE's about zero. The measured Fe–Ni glasses mostly had P or Mo too. A sample's H may fill its deepest sites, and against heavily loaded Ni–Zr and Ti–Ni our activation energies are about 70% higher.", "known_errors": "Six cells with H, O or F were repeated in r²SCAN in four ways: on a 3×3×3 mesh, at 600 eV with more exact PAW files, relaxed on the final settings, and in a second program (our DFT code). The activation energy of diffusion moved by at most 0.08 eV or 6%, and the solution energy by at most 0.03 eV or 14% for H, and 0.11 eV or 3% for O and F. The search can err by more. A harder map, from another seed, changed neither energy in three cells with H. In six with O or F it left the solution energy alone, and changed the activation energy by −7 to +3%, or once by −13% through a fall of the glass's own. In three with Cl it moved the solution energy by −0.9 to +0.2 eV (up to 70%), and the activation energy by −8 to +39%. Relaxing four more sites in DFT gave a lower total energy in 2 of 12 cells with O or F, by 8 and 24% of the activation energy, perhaps through falls of the glass's own. No other guest had these tests. They came before a further search, with the guest in each host atom's place, which a cell names if it had it. Between the cells of one glass, the activation energy of diffusion has a standard deviation of about 15%. The solution energy's is 0.06 eV for H in alloys and 0.2 eV in nitrides and carbides (of a typical 0.4 eV), 0.2 to 0.3 eV for N, O and F (about 10%), 0.3 to 0.4 eV for B, C and Cl (35 to 50%), and 0.2, 0.45 and 0.7 eV for He, S and Ar (about 20%). Br's is 0.7 eV, as large as its typical value. A smaller difference between two hosts may be chance.", "the_host": {"cells": "3 periodic cells with no surface, chosen from four or five for a low energy and no strong Bragg peak, though so small a cell can be partly ordered or demixed. Learned potentials quenched them from the melt (NEP89, under 1 GPa, at about 2 and 30 K/ps). The learned PET-MAD-S 1.6 annealed each briefly and kept whichever of 480 or more local disturbances, swaps of unlike atoms among them, lowered it, and r²SCAN relaxed it to about zero stress, in our DFT code, which also gave its density and modulus. Such a glass can still settle further, and a deposited film can be more porous, less pure or crystalline.", "atoms_in_a_cell": {"Cu": 6, "Pd": 78, "Si": 16}, "density_g_cm3": 10.33, "rough_bulk_modulus_GPa": 170.0}, "definitions": "The guest is one added, neutral atom in a cell of fixed size. No atom is taken out, so a slow reaction with the film could end lower. Its solution energy is that of the lowest site found, over the glass and one atom's share of H₂ gas, in the same method. The activation energy of permeation is that of the highest saddle on the lowest chain of hops found that repeats without end, in whichever direction is easiest, from the same zero, and can be negative. That of diffusion is the difference of the two. Both are for a dilute guest that has found the lowest site, with no pores, surfaces or other guests, and none of the three includes vibrations. A chain restores the glass once in each period, so any easier way that leaves it changed, as by trading places with its atoms, is missed. Sites at which the potential shows that the glass has had a fall of its own aren't used. Where DFT still finds that the glass's moves at the site or the saddle lower it without the guest, that energy counts from the lower glass. The guest's own damage can hide such a fall, and none is taken out of the total energies of the chain and the other places. Vibrations are the guest's own, harmonic, with the host held, and at the saddle the two highest count. All three can be real there, since the unstable mode also moves the host. A zero-point term is to be added to its energy. D can be off by several orders of magnitude, and by most when cold. It's the chain's mean squared jump times the quantum harmonic rate from the lowest site over the highest saddle, with no tunnelling, no other sites filled and no other saddles. Its mean over the cells is geometric. A partial volume comes from the rise in pressure and the host's rough bulk modulus, and so does the estimated change at a relaxed volume, which isn't included in any value. Neighbours are at most 15% farther than the nearest atom, or 28% once each distance is divided by the sum of the two covalent radii. atoms_near gives the x, y and z from the guest, in Å, of the atoms within 3.4 Å. Charges are Bader's.", "means_over_the_cells": {"solution_energy_eV": {"r²SCAN": -0.2, "PBEsol": -0.4, "RPBE": -0.04}, "activation_energy_of_permeation_eV": {"r²SCAN": 0.1, "PBEsol": -0.04, "RPBE": 0.23}, "activation_energy_of_diffusion_eV": {"r²SCAN": 0.3, "PBEsol": 0.36, "RPBE": 0.28}, "zero-point_terms_eV": {"r²SCAN": {"solution_energy": 0.0, "activation_energy_of_permeation": 0.03, "activation_energy_of_diffusion": 0.03}}, "log10_of_D_in_m²_per_s": {"25 °C": {"r²SCAN": -13.0, "PBEsol": -13.9, "RPBE": -12.6, "spread": 1.3}, "100 °C": {"r²SCAN": -11.7, "PBEsol": -12.4, "RPBE": -11.4, "spread": 1.0}, "400 °C": {"r²SCAN": -9.5, "PBEsol": -9.8, "RPBE": -9.3, "spread": 0.6}}, "log10_of_the_ideal_gas's_pressure_in_bar_that_half_fills_the_lowest_site": {"25 °C": {"r²SCAN": -3.0, "PBEsol": -9.4, "RPBE": 2.5, "spread": 11.9}, "100 °C": {"r²SCAN": -1.1, "PBEsol": -6.2, "RPBE": 3.3, "spread": 9.5}, "400 °C": {"r²SCAN": 2.3, "PBEsol": -0.5, "RPBE": 4.7, "spread": 5.3}}}, "methods_agree_on_the_sign_of": {"solution_energy": true, "activation_energy_of_permeation": false}, "methods'_spread_as_a_%_of_the_activation_energy_of_diffusion": 26, "by_cell": {"cell 1": {"search": "On the potential, 450 starts, 100 shakes of the lower sites and 259 rough paths gave sites at 133 places over 1 Å apart, and 56 saddles.", "solution_energy_eV": {"r²SCAN": -0.12, "PBEsol": -0.33, "RPBE": 0.03}, "activation_energy_of_permeation_eV": {"r²SCAN": 0.11, "PBEsol": -0.03, "RPBE": 0.24}, "activation_energy_of_diffusion_eV": {"r²SCAN": 0.23, "PBEsol": 0.29, "RPBE": 0.21}, "r²SCAN": {"lowest_site": {"neighbours_Å": "Pd 1.81, Pd 1.83, Pd 1.86, Pd 2.23", "charge_e": -0.07, "cell's_moment_μB": {"with_the_guest": 0.0, "glass_alone": 0.0}, "wavenumbers_per_cm": "72i, 791, 911", "partial_volume_Å³": 2.4, "estimated_change_at_a_relaxed_volume_eV": -0.01, "host's_largest_move_Å": "Pd 0.05", "without_the_guest": "the glass relaxes back", "atoms_near": "Pd 0.10 0.03 1.80; Pd 0.67 1.63 -0.47; Pd -0.27 -1.83 -0.18; Pd -2.05 0.74 -0.49; Cu -0.34 -0.35 -2.41; Pd 2.41 -0.49 0.13; Pd -2.52 -1.25 1.27; Cu -0.70 2.03 -2.55; Si -1.41 3.04 -0.28; Pd 2.15 0.52 -2.54; Pd 2.18 1.81 1.84; Pd -0.39 2.78 1.88"}, "highest_saddle": {"neighbours_Å": "Pd 1.70, Pd 1.74, Pd 1.75", "charge_e": -0.05, "cell's_moment_μB": {"with_the_guest": 0.0, "glass_alone": 0.0}, "wavenumbers_per_cm": "269i, 1113, 1486", "partial_volume_Å³": 4.3, "estimated_change_at_a_relaxed_volume_eV": -0.02, "host's_largest_move_Å": "Pd 0.18", "without_the_guest": "the glass relaxes back", "atoms_near": "Pd 1.01 -0.52 -1.26; Pd -0.01 0.86 1.51; Pd -1.55 -0.83 -0.03; Pd 0.31 2.56 -0.72; Pd 2.55 -0.10 0.94; Pd 0.60 -2.11 1.64; Si 2.42 1.62 -0.73; Si -2.14 1.80 1.18; Pd -1.10 0.08 -2.97; Pd -2.34 1.88 -1.14; Pd 0.03 -3.14 -0.83"}, "total_energies_over_the_lowest_site's_on_the_searches'_settings_eV": {"an_even_sample_of_the_places": [["1 Cu, 3 Pd", 0.05], ["4 Pd", 0.09], ["4 Pd", 0.17], ["1 Cu, 3 Pd", 0.23], ["1 Cu, 3 Pd", 0.23], ["1 Cu, 3 Pd", 0.27], ["1 Cu, 3 Pd", 0.3], ["1 Cu, 3 Pd", 0.4], ["4 Pd", 0.38], ["1 Cu, 3 Pd", 0.38]], "one_period_of_the_chain": [{"from": "5 Pd", "site_eV": 0.14, "jump_Å": 1.8, "through": "3 Pd", "converged_saddle_eV": 0.26}, {"from": "4 Pd", "site_eV": 0.22, "jump_Å": 1.4, "through": "4 Pd", "top_eV": 0.24}, {"from": "1 Cu, 3 Pd", "site_eV": 0.12, "jump_Å": 0.8, "through": "1 Cu, 4 Pd", "top_eV": 0.14}, {"from": "3 Pd", "site_eV": 0.13, "jump_Å": 1.0, "through": "4 Pd", "top_eV": 0.16}, {"from": "3 Pd", "site_eV": 0.13, "jump_Å": 1.1, "through": "3 Pd", "top_eV": 0.17}, {"from": "1 Cu, 4 Pd", "site_eV": 0.09, "jump_Å": 1.7, "through": "3 Pd", "top_eV": 0.16}, {"from": "4 Pd", "site_eV": 0.07, "jump_Å": 1.1, "through": "4 Pd", "top_eV": 0.18}, {"from": "4 Pd", "site_eV": 0.15, "jump_Å": 0.8, "through": "5 Pd", "top_eV": 0.15}, {"from": "4 Pd", "site_eV": 0.1, "jump_Å": 1.1, "through": "3 Pd", "top_eV": 0.16}, {"from": "4 Pd", "site_eV": 0.14, "jump_Å": 1.4, "through": "3 Pd", "top_eV": 0.25}, {"from": "4 Pd", "site_eV": 0.16, "jump_Å": 0.8, "through": "5 Pd", "top_eV": 0.17}, {"from": "4 Pd", "site_eV": 0.12, "jump_Å": 1.2, "saddle": "none on the potential"}, {"from": "3 Pd", "site_eV": 0.17, "jump_Å": 1.5, "through": "3 Pd", "top_eV": 0.22}, {"from": "3 Pd", "site_eV": 0.04, "jump_Å": 1.4, "through": "3 Pd", "top_eV": 0.1}, {"from": "4 Pd", "site_eV": 0.05, "jump_Å": 1.1, "through": "4 Pd", "top_eV": 0.21}, {"from": "4 Pd", "site_eV": 0.19, "jump_Å": 1.0, "through": "4 Pd", "top_eV": 0.21}]}}}, "cell 2": {"search": "On the potential, 442 starts, 100 shakes of the lower sites and 262 rough paths gave sites at 113 places over 1 Å apart, and 48 saddles. No saddles were found to join 2 of the paths that were refined, which count by their highest points.", "solution_energy_eV": {"r²SCAN": -0.21, "PBEsol": -0.41, "RPBE": -0.07}, "activation_energy_of_permeation_eV": {"r²SCAN": 0.08, "PBEsol": -0.04, "RPBE": 0.25}, "activation_energy_of_diffusion_eV": {"r²SCAN": 0.3, "PBEsol": 0.37, "RPBE": 0.31}, "r²SCAN": {"lowest_site": {"neighbours_Å": "Pd 1.81, Pd 1.81, Pd 1.87, Pd 1.87", "charge_e": -0.06, "cell's_moment_μB": {"with_the_guest": 0.0, "glass_alone": 0.0}, "wavenumbers_per_cm": "640, 744, 924", "partial_volume_Å³": 2.8, "estimated_change_at_a_relaxed_volume_eV": -0.01, "host's_largest_move_Å": "Pd 0.15", "without_the_guest": "the glass relaxes back", "atoms_near": "Pd 0.75 1.61 0.37; Pd 1.22 -1.12 0.74; Pd 0.35 0.01 -1.83; Pd -1.52 -0.95 0.52; Pd -1.30 2.16 -1.32; Pd -1.83 1.67 1.45; Pd 0.10 0.22 2.98; Pd 0.04 -2.79 -1.12; Cu -2.28 -1.00 -2.00; Pd 3.15 0.09 -0.78; Cu 2.63 0.64 1.93"}, "highest_saddle": {"neighbours_Å": "Cu 1.67, Pd 1.70, Pd 1.76", "charge_e": -0.1, "cell's_moment_μB": {"with_the_guest": 0.0, "glass_alone": 0.0}, "wavenumbers_per_cm": "245i, 1052, 1436", "partial_volume_Å³": 3.9, "estimated_change_at_a_relaxed_volume_eV": -0.02, "host's_largest_move_Å": "Pd 0.23", "without_the_guest": "the glass relaxes back", "atoms_near": "Cu 0.52 1.53 -0.42; Pd -0.97 -0.48 1.31; Pd 0.45 -0.81 -1.49; Pd -1.78 0.75 -1.89; Pd 1.62 0.75 2.16; Pd 2.83 -0.49 0.08; Pd -1.87 2.17 0.58; Pd 1.14 -2.13 1.66; Pd -0.58 -3.05 -0.38; Si 1.81 -2.61 -0.62; Pd -2.91 -1.42 -0.31"}, "total_energies_over_the_lowest_site's_on_the_searches'_settings_eV": {"an_even_sample_of_the_places": [["4 Pd", 0.16], ["1 Cu, 3 Pd", 0.18], ["5 Pd", 0.16], ["4 Pd", 0.24], ["4 Pd", 0.31], ["1 Cu, 3 Pd", 0.33], ["1 Cu, 3 Pd", 0.42], ["4 Pd", 0.47], ["4 Pd", 0.59], ["3 Pd", 0.78]], "one_period_of_the_chain": [{"from": "1 Cu, 5 Pd", "site_eV": 0.31, "jump_Å": 2.2, "through": "1 Cu, 2 Pd", "converged_saddle_eV": 0.38}, {"from": "1 Cu, 3 Pd", "site_eV": 0.25, "jump_Å": 1.1, "through": "4 Pd", "top_eV": 0.29}, {"from": "4 Pd", "site_eV": 0.25, "jump_Å": 0.6, "through": "5 Pd", "top_eV": 0.25}, {"from": "5 Pd", "site_eV": 0.23, "jump_Å": 2.4, "through": "3 Pd", "top_eV": 0.34}, {"from": "6 Pd", "site_eV": 0.14, "jump_Å": 1.8, "through": "3 Pd", "top_eV": 0.19}, {"from": "1 Cu, 3 Pd", "site_eV": 0.18, "jump_Å": 2.6, "through": "1 Cu, 3 Pd", "top_eV": 0.37}, {"from": "4 Pd", "site_eV": 0.26, "jump_Å": 1.5, "through": "3 Pd", "top_eV": 0.31}, {"from": "4 Pd", "site_eV": 0.23, "jump_Å": 2.0, "through": "3 Pd", "top_eV": 0.34}, {"from": "6 Pd", "site_eV": 0.23, "jump_Å": 1.4, "through": "3 Pd", "top_eV": 0.22}, {"from": "4 Pd", "site_eV": 0.16, "jump_Å": 1.2, "through": "4 Pd", "top_eV": 0.18}, {"from": "4 Pd", "site_eV": 0.1, "jump_Å": 1.5, "through": "3 Pd", "top_eV": 0.15}, {"from": "4 Pd", "site_eV": 0.01, "jump_Å": 1.4, "saddle": "none on the potential"}, {"from": "1 Cu, 3 Pd", "site_eV": 0.12, "jump_Å": 1.3, "through": "1 Cu, 2 Pd", "top_eV": 0.18}, {"from": "1 Cu, 3 Pd", "site_eV": 0.1, "jump_Å": 2.6, "through": "1 Cu, 4 Pd", "top_eV": 0.37}, {"from": "1 Cu, 4 Pd", "site_eV": 0.22, "jump_Å": 2.1, "through": "4 Pd", "top_eV": 0.36}, {"from": "4 Pd", "site_eV": 0.28, "jump_Å": 1.1, "saddle": "none on the potential"}, {"from": "5 Pd", "site_eV": 0.21, "jump_Å": 1.5, "through": "3 Pd", "top_eV": 0.25}, {"from": "4 Pd", "site_eV": 0.17, "jump_Å": 1.6, "through": "3 Pd", "top_eV": 0.3}, {"from": "1 Cu, 5 Pd", "site_eV": 0.27, "jump_Å": 1.9, "through": "3 Pd", "top_eV": 0.29}, {"from": "1 Cu, 3 Pd", "site_eV": 0.21, "jump_Å": 1.3, "saddle": "none on the potential"}, {"from": "3 Pd", "site_eV": 0.26, "jump_Å": 0.9, "saddle": "none on the potential"}]}}}, "cell 3": {"search": "On the potential, 439 starts, 100 shakes of the lower sites and 288 rough paths gave sites at 106 places over 1 Å apart, and 60 saddles. No saddles were found to join 3 of the paths that were refined, which count by their highest points.", "solution_energy_eV": {"r²SCAN": -0.28, "PBEsol": -0.46, "RPBE": -0.1}, "activation_energy_of_permeation_eV": {"r²SCAN": 0.1, "PBEsol": -0.05, "RPBE": 0.22}, "activation_energy_of_diffusion_eV": {"r²SCAN": 0.38, "PBEsol": 0.41, "RPBE": 0.31}, "r²SCAN": {"lowest_site": {"neighbours_Å": "Pd 1.80, Pd 1.84, Pd 1.92, Pd 1.99", "charge_e": -0.07, "cell's_moment_μB": {"with_the_guest": 0.0, "glass_alone": 0.0}, "wavenumbers_per_cm": "532, 762, 882", "partial_volume_Å³": 2.6, "estimated_change_at_a_relaxed_volume_eV": -0.01, "host's_largest_move_Å": "Pd 0.05", "without_the_guest": "the glass relaxes back", "atoms_near": "Pd -1.08 0.33 1.40; Pd 1.42 1.16 0.09; Pd 0.41 -1.82 0.45; Pd -1.52 -0.46 -1.19; Pd -0.17 1.91 -2.00; Pd -0.51 2.87 0.71; Pd 2.38 -0.90 1.95; Pd -2.13 -2.24 1.02; Si -1.15 -2.83 -1.21; Pd 3.15 -0.66 -0.74; Pd 1.00 1.54 2.82"}, "highest_saddle": {"neighbours_Å": "Pd 1.66, Pd 1.72, Pd 1.74", "charge_e": -0.07, "cell's_moment_μB": {"with_the_guest": 0.0, "glass_alone": 0.0}, "wavenumbers_per_cm": "469i, 1219, 1602", "partial_volume_Å³": 4.6, "estimated_change_at_a_relaxed_volume_eV": -0.02, "host's_largest_move_Å": "Pd 0.20", "without_the_guest": "the glass relaxes back", "atoms_near": "Pd -0.68 1.51 -0.08; Pd -1.01 -1.40 -0.03; Pd 1.64 -0.57 0.09; Pd -0.22 0.01 -2.52; Cu 1.69 1.65 -1.52; Pd 0.65 -1.53 2.52; Si -1.96 1.38 2.00; Pd 1.30 2.04 2.21; Pd -3.30 0.48 0.21; Pd 0.93 -3.21 -0.57; Si 2.40 0.00 2.39"}, "total_energies_over_the_lowest_site's_on_the_searches'_settings_eV": {"an_even_sample_of_the_places": [["5 Pd", 0.21], ["4 Pd", 0.23], ["1 Cu, 3 Pd", 0.18], ["4 Pd", 0.22], ["1 Cu, 3 Pd", 0.34], ["1 Cu, 3 Pd", 0.28], ["4 Pd", 0.39], ["1 Cu, 3 Pd", 0.45], ["1 Cu, 3 Pd", 0.59], ["3 Pd", 0.8]], "one_period_of_the_chain": [{"from": "4 Pd", "site_eV": 0.32, "jump_Å": 2.0, "through": "3 Pd", "converged_saddle_eV": 0.42}, {"from": "4 Pd", "site_eV": 0.24, "jump_Å": 1.7, "through": "3 Pd", "top_eV": 0.31}, {"from": "6 Pd", "site_eV": 0.2, "jump_Å": 1.8, "through": "3 Pd", "top_eV": 0.25}, {"from": "4 Pd", "site_eV": 0.21, "jump_Å": 0.5, "saddle": "none on the potential"}, {"from": "1 Cu, 3 Pd", "site_eV": 0.24, "jump_Å": 1.5, "through": "1 Cu, 2 Pd", "top_eV": 0.31}, {"from": "1 Cu, 3 Pd", "site_eV": 0.18, "jump_Å": 1.4, "through": "1 Cu, 2 Pd", "top_eV": 0.25}, {"from": "1 Cu, 5 Pd", "site_eV": 0.17, "jump_Å": 1.3, "through": "3 Pd", "top_eV": 0.19}, {"from": "1 Cu, 3 Pd", "site_eV": 0.18, "jump_Å": 1.4, "through": "1 Cu, 4 Pd", "top_eV": 0.27}, {"from": "1 Cu, 4 Pd", "site_eV": 0.26, "jump_Å": 1.4, "through": "3 Pd", "top_eV": 0.25}, {"from": "4 Pd", "site_eV": 0.12, "jump_Å": 0.7, "through": "4 Pd", "top_eV": 0.15}, {"from": "4 Pd", "site_eV": 0.14, "jump_Å": 2.1, "through": "3 Pd", "top_eV": 0.29}, {"from": "4 Pd", "site_eV": 0.18, "jump_Å": 0.7, "through": "4 Pd", "top_eV": 0.21}, {"from": "4 Pd", "site_eV": 0.19, "jump_Å": 1.0, "through": "4 Pd", "top_eV": 0.19}, {"from": "4 Pd", "site_eV": 0.16, "jump_Å": 1.3, "through": "3 Pd", "top_eV": 0.3}, {"from": "4 Pd", "site_eV": 0.26, "jump_Å": 0.8, "through": "4 Pd", "top_eV": 0.27}, {"from": "4 Pd", "site_eV": 0.26, "jump_Å": 2.1, "through": "3 Pd", "top_eV": 0.37}, {"from": "5 Pd", "site_eV": 0.23, "jump_Å": 1.4, "saddle": "none on the potential"}, {"from": "3 Pd", "site_eV": 0.31, "jump_Å": 0.5, "saddle": "none on the potential"}]}}}}, "doubts": ["Some of these results are doubtful; see the notes after them."], "notes_on_the_results": {"doubts": ["In cell 1, the guest's vibrations at its lowest site have an extra imaginary mode, so that point may not be the lowest, and the means that need them leave this cell out."]}, "run_times": ["r²SCAN relaxation of the glass alone, in VASP, 3 runs (100 atoms): 855 to 1,195 s each on 16 vCPUs (Intel Xeon).", "a map of the guest's sites and hops on the learned potential PET-MAD-S 1.6, 3 runs (101 atoms): 1,697 to 2,574 s each on 32 vCPUs (AMD EPYC, Intel Xeon).", "r²SCAN single points, relaxations and vibrations at the guest's sites, in VASP, 3 runs (101 atoms): 2,711 to 6,396 s each on 32 vCPUs (AMD EPYC, Intel Xeon).", "final r²SCAN single point without spin, in VASP, 9 runs (100 to 101 atoms): 1,108 to 2,174 s each on 32 vCPUs (AMD EPYC, Intel Xeon).", "final r²SCAN single point with spin, in VASP, 3 runs (100 atoms): 2,239 to 2,553 s each on 32 vCPUs (AMD EPYC, Intel Xeon).", "r²SCAN single points with and without spin, in VASP, 6 runs (101 atoms): 1,068 to 2,549 s each on 16 vCPUs (AMD EPYC, Intel Xeon).", "final PBEsol single point without spin, in VASP, 9 runs (100 to 101 atoms): 408 to 589 s each on 32 vCPUs (AMD EPYC, Intel Xeon).", "final RPBE single point without spin, in VASP, 9 runs (100 to 101 atoms): 364 to 709 s each on 32 vCPUs (AMD EPYC, Intel Xeon).", "r²SCAN relaxation of the glass with its guest taken out, in VASP, 6 runs (100 atoms): 795 to 1,676 s each on 16 vCPUs (AMD EPYC, Intel Xeon).", "r²SCAN single points, saddles and vibrations along the guest's chains of hops, in VASP, 3 runs (101 atoms): 7,025 to 8,715 s each on 32 vCPUs (AMD EPYC, Intel Xeon).", "r²SCAN single points of the guest's gas or crystal, in VASP (2 atoms): 302 s on 16 vCPUs (AMD EPYC).", "PBEsol single points of the guest's gas or crystal, in VASP (2 atoms): 202 s on 16 vCPUs (AMD EPYC).", "RPBE single points of the guest's gas or crystal, in VASP (2 atoms): 217 s on 16 vCPUs (AMD EPYC)."]}